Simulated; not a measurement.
{"formula": "NaCaBe2(BO3)2F", "space_group": "Cc", "property": "refractive index and optical absorption", "method": {"name": "r²SCAN by independent particles, moved to HSE06's gap, without excitons, local fields, phonons or spin–orbit coupling", "program": "dft", "known_error": "In our tests on 54 crystals with direct gaps over 1.2 eV, it missed the refractive index measured below the gap by 3% on average, while Abbe numbers were about a quarter too high, and absorption near the edge was often only half the measured."}, "notes": ["The onsets share the error of HSE06's gap. In our tests on 19 crystals other than halides to which it gave over 6 eV, HSE06 missed the measured gap, mostly an edge of absorption, by 0.65 eV on average, and was usually too narrow.", "The remaining notes are on the crystal's structure and ground state.", "The gap in r²SCAN is typically 20 to 30% too narrow, by our tests."], "structure": {"cell": {"a": 4.625, "b": 8.007, "c": 14.153, "beta": 89.69}, "sites": [["Na", "4a", 0, 0.005, 0], ["Ca", "4a", 0.0119, 0.01, 0.2511], ["Be", "4a", 0.0072, 0.3189, 0.1135], ["Be", "4a", 0.0354, 0.3399, 0.8892], ["B", "4a", 0.0266, 0.3188, 0.3625], ["B", "4a", 0.4896, 0.1529, 0.1399], ["O", "4a", 0.1464, 0.4749, 0.3672], ["O", "4a", 0.1956, 0.1797, 0.3771], ["O", "4a", 0.2407, 0.2035, 0.8386], ["O", "4a", 0.2811, 0.3303, 0.6271], ["O", "4a", 0.3101, 0.2829, 0.1664], ["O", "4a", 0.3665, -0.0032, 0.1314], ["F", "4a", 0.1085, 0.3078, 0.0018]], "relaxed_in": "r²SCAN", "starting_structure": "a measured one from the Crystallography Open Database"}, "values": {"refractive_index_at_long_wavelengths": 1.58, "electronic_permittivity": 2.5, "refractive_index_at_589_nm": 1.59, "refractive_index_at_589_nm_by_polarisation": {"along c": 1.56, "along a": 1.61, "along b": 1.61}, "birefringence_at_long_wavelengths": 0.043, "birefringence_at_589_nm": 0.045, "abbe_number": 79, "onset_of_direct_absorption_at_1_per_μm_eV": 7.5, "onset_above_band_gap_eV": 0.47, "onset_of_direct_absorption_at_10_per_μm_eV": 8.57, "direct_absorption_at_589_nm_per_μm": 0, "efficiency_of_an_ideal_solar_cell_0.5_μm_thick_by_direct_absorption_percent": 0.0}, "ground_state": {"method": "r²SCAN", "program": "dft", "energy_above_hull_meV_per_atom": 13, "magnetic_order": "none"}, "notes_on_the_results": {"notes": ["Every transition is moved up by 1.16 eV, which makes the least direct gap 7.31 eV, as in HSE06. The band gap in HSE06 is 7.02 eV, and without phonons nothing is absorbed between the two.", "The transition across r²SCAN's least direct gap, at Γ, is weak: its Kane energy 2|p|²/m is 0.75 eV, as a mean over polarisations. The first transition at that point whose mean Kane energy is 1 eV or more lies 1.94 eV higher.", "Some polarisation reaches 1 per μm at 7.34 eV, and at 7.99 eV all of them do, a spread of 0.65 eV. The first polarisation lies along b and the last nearly perpendicular to the ab plane, 90° apart.", "Up to 14 eV, the mean ε₂, smoothed, has peaks of 2.7 at 9.9 eV and 2.9 at 12.2 eV."]}, "run_times": {"this_property": ["HSE06 single point with band energies (26 atoms, 30 k-points, bands at 5 k-points): 43 s on 16 vCPUs (AMD EPYC).", "r²SCAN single point with independent-particle optics, 2 runs (26 atoms, 60 k-points): 48 s (1 k-point for the optics, 57 empty bands) and 22 min (78 empty bands) on 4 vCPUs (AMD EPYC).", "Together these used 1.7 vCPU-hours."]}}